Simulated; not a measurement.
{"title": "Diffusion of Nb through Ni₃Si, by Ni vacancies", "series": ["Guests in Ni₃Si, on the Ni site", "Nb in silicides, on a metal's site"], "method": "Plane-wave PAW DFT in our DFT code, in a neutral periodic cell of the ideal crystal, of fixed size, at 0 K, with no zero-point energy or spin–orbit coupling. The learned potential PET-MAD-S 1.6 proposed starting structures, and gives none of the values. r²SCAN relaxed them with quicker settings: a 2×2×2 k-mesh, a smearing of 0.2 eV, coarser grids, larger cores for a host's late metals, and plane waves that fade out around 390 eV. r²SCAN's energies are single points at those structures, on a 7×7×7 mesh (interpolated from a coarser one) with that cutoff at 510 eV and a search for lower electronic and magnetic states, and are extrapolated from a smearing of 0.1 eV to none. PBEsol, RPBE and optB86b-vdW gave single points on the coarse mesh, with spin only where r²SCAN has moments and with those structures stretched to each one's own lattice, and take r²SCAN's correction for the mesh.", "search": "The potential found 8 forms and tried 31 paths between them. r²SCAN then made 9 relaxations, screened the saddles that could matter by single points, and made 5 climbing-image elastic bands, from bent starts. No saddle's vibrations were calculated. The search allows one vacancy, within 4.5 Å of the guest, and at most one host atom on a wrong site, so it leaves out clusters of vacancies. This is diffusion through the perfect lattice, while in a real film grain boundaries are often much faster.", "definitions": "The migration barrier is the highest saddle of the lowest path found on which the guest can travel without end, over the defect's lowest form. The pair has to travel as a whole, so the vacancy must also get round the guest, or leave it and come back. A binding energy is positive where the two attract. The activation energies are the highest saddle over the lone guest on its site, with and without the cost of making the vacancy, and hold at low temperature while few guests are paired. But where a vacancy costs less than the binding energy, most guests on these sites are paired in equilibrium, so the one with equilibrium vacancies counts from the pair, and equals the migration barrier. Clusters aren't allowed for. A guest that prefers another sort of site has to pay that difference too. A removed host atom goes to a reservoir at either of two limits. Each is where the host meets that pure element (face-centred cubic Ni; diamond-cubic Si) or, if that comes first, where the other element's vacancies cost nothing. Each method has its own limits, which are named as in r²SCAN. These are outer bounds, which ignore antisites, the host's other compounds and any that the guest would form. A relaxation volume is by how much the defect would swell a free crystal, and directions are on the conventional cell's three axes.", "known_errors": "Against measurements, the main method's activation energies with equilibrium vacancies, taken at a pure element's chemical potential or midway between the two and not at these records' narrower limits, were 51% off on average (2.25 eV, and at worst 101% too high, for Mo in MoSi₂) for 10 cases in TiC, ZrC, NbC, NiAl, MoSi₂, TiSi₂, CoSi₂ and TiN, and 9 were too high. That misses our mark for the values. The other functionals erred alike. The cell's size and the search's limits explain a part. The rest, which wasn't tested, is probably that real samples are off stoichiometry, and diffuse by clusters of defects or along boundaries. So diffusion in a real film may be many decades faster. The barrier wasn't checked apart from the other terms. In tests, a final mesh 1.6 times as dense moved 9 barriers by 0.01 eV on average (0.4% of their size, and 0.03 eV at most), and 21 vacancies' formation energies by 0.03 eV on average (1.4% of their size, and 0.13 eV at most). Cells of twice the size moved 14 barriers by 0.09 eV on average (3.0% of their size, and 0.39 eV at most), and 12 vacancies' formation energies by 0.07 eV on average (2.3% of their size, and 0.29 eV at most). VASP in our DFT code's place moved 7 barriers by 0.01 eV on average (0.3% of their size, and 0.02 eV at most), and 4 vacancies' formation energies by 0.01 eV on average (0.3% of their size, and 0.02 eV at most). The search can miss a lower path or form. Of 53 routes that a test searched again, twice as hard and with other potentials, 4 ended with a saddle or a resting form over 0.1 eV lower, and 2 with one that much higher, by up to 23% of the barrier. Binding energies are less sure in proportion. The denser mesh moved 7 of them by 0.03 eV on average (9% of their size, and 0.06 eV at most), and the larger cells moved 10 by 0.04 eV (10%, and 0.14 eV at most).", "doubts": ["Some of these results are doubtful; see the notes after them."], "host": {"name": "Ni₃Si", "structure": "Cu₃Au type", "space_group": "Pm-3m (221)", "r²SCAN lattice constants, Å": [3.464, 3.464, 3.464], "r²SCAN bulk modulus, GPa": 240, "supercell": "108 sites, at least 10.39 Å from their images", "formation energy, eV per atom": {"r²SCAN": -0.43, "PBEsol": -0.53, "RPBE": -0.43, "optB86b-vdW": -0.45}, "r²SCAN mean Bader charges, e": {"Ni": -0.16, "Si": 0.47}, "r²SCAN chemical potentials, in eV from the pure elements'": {"Ni-rich": {"Ni": 0.0, "Si": -1.74}, "Si-rich": {"Ni": -0.58, "Si": 0.0}}}, "values": {"migration barrier, eV": {"r²SCAN": 1.14, "PBEsol": 1.09, "RPBE": 0.88, "optB86b-vdW": 0.96}, "vacancy's formation energy, eV": {"against pure Ni": {"r²SCAN": 1.57, "PBEsol": 1.7, "RPBE": 1.43, "optB86b-vdW": 1.56}, "Ni-rich": {"r²SCAN": 1.57, "PBEsol": 1.7, "RPBE": 1.43, "optB86b-vdW": 1.56}, "Si-rich": {"r²SCAN": 0.99, "PBEsol": 1.0, "RPBE": 0.86, "optB86b-vdW": 0.96}}, "activation energy with equilibrium vacancies, eV": {"Ni-rich": {"r²SCAN": 2.28, "PBEsol": 2.4, "RPBE": 1.97, "optB86b-vdW": 2.15}, "Si-rich": {"r²SCAN": 1.7, "PBEsol": 1.69, "RPBE": 1.4, "optB86b-vdW": 1.55}}, "binding energy of the lowest pair, eV": {"r²SCAN": 0.43, "PBEsol": 0.39, "RPBE": 0.34, "optB86b-vdW": 0.36}, "activation energy at a fixed concentration of vacancies, eV": {"r²SCAN": 0.71, "PBEsol": 0.7, "RPBE": 0.54, "optB86b-vdW": 0.6}, "r²SCAN binding energy of a pair 4.24 Å apart, partly with the quicker settings, eV": 0.04, "the path's highest hop that moves the guest": {"in which": "the guest moves 1.81 Å", "its top over the lowest pair, eV": {"r²SCAN": 0.32, "PBEsol": 0.3, "RPBE": 0.3, "optB86b-vdW": 0.29}}, "directions": "That barrier is for travel in all three dimensions.", "agreement": "r²SCAN, PBEsol, RPBE and optB86b-vdW put the migration barrier from 0.88 to 1.14 eV, a spread of 23% of r²SCAN's value."}, "rates": {"about": "Each is log₁₀ of a rate in s⁻¹, as ν exp(−E/kT) with that functional's energy. ν is 4.3 THz, the frequency in a sine-shaped well of the limiting hop's r²SCAN height, length and mass. That leaves out the entropy and the number of equivalent hops, which can add two or more decades, and an error of 0.1 eV is 0.75 decades at 400 °C.", "one pair's passages over the highest saddle": {"100 °C": {"r²SCAN": -2.8, "PBEsol": -2.1, "RPBE": 0.8, "optB86b-vdW": -0.3}, "400 °C": {"r²SCAN": 4.1, "PBEsol": 4.5, "RPBE": 6.1, "optB86b-vdW": 5.4}, "800 °C": {"r²SCAN": 7.3, "PBEsol": 7.5, "RPBE": 8.5, "optB86b-vdW": 8.1}}}, "the lowest form, in r²SCAN": {"form": "The guest is on a site of Ni, 0.32 Å from its centre. Empty site: Ni (2.1 Å from the guest).", "guest's nearest atoms' distances, Å": {"Ni": [2.43, 2.43, 2.53, 2.55, 2.6, 2.61, 2.69, 2.99], "Si": [2.56, 2.56, 2.73, 2.73]}, "guest's Bader charge, e": 1.19, "guest's Bader volume, Å³": 12.6, "guest's moment, μB": 0.0, "relaxation volume, Å³": 5.8, "atoms around the guest (x y z from it, Å)": "Ni -1.82 0.24 1.58; Ni 1.82 0.24 1.58; Ni 0.00 1.99 1.56; Ni 0.00 -1.51 -2.06; Si -1.96 -1.63 -0.24; Si 1.96 -1.63 -0.24; Ni -1.74 0.23 -1.93; Ni 1.74 0.23 -1.93; Ni 0.00 1.96 -1.84; Si -1.79 2.05 -0.19; Si 1.80 2.05 -0.19; Ni 0.00 -2.99 -0.17; Ni 0.00 0.15 3.20; Ni -3.45 0.25 -0.20; Ni 3.45 0.25 -0.20"}, "the highest saddle, in r²SCAN": {"on a hop in which": "an atom of Ni moves 2.27 Å", "that atom's nearest atoms' distances, Å": {"Si": [2.19, 2.2], "Ni": [2.38, 2.38, 2.5, 2.6, 2.84], "Nb": [2.67]}, "guest's nearest atoms' distances, Å": {"Ni": [2.48, 2.48, 2.53, 2.54, 2.59, 2.59, 2.66, 2.67, 3.01], "Si": [2.56, 2.56, 2.71, 2.71]}, "guest's Bader charge, e": 1.17, "guest's Bader volume, Å³": 12.2, "guest's moment, μB": 0.0, "relaxation volume, Å³": 8.3, "atoms around the guest (x y z from it, Å)": "Ni 0.25 -1.89 1.59; Ni 0.25 1.89 1.59; Ni 1.86 0.00 1.72; Ni -1.54 0.00 -2.02; Si -1.64 -1.96 -0.20; Si -1.64 1.96 -0.20; Ni 0.20 -1.75 -1.90; Ni 0.20 1.75 -1.90; Ni 1.93 0.00 -1.83; Ni -0.86 0.00 2.52; Si 2.01 -1.81 -0.15; Si 2.01 1.81 -0.15; Ni -3.01 0.00 -0.13"}, "path": {"about": "Energies here are r²SCAN's with the quicker settings, over form A, which is the lowest with the final ones. These hops can be repeated without end, and each round advances the guest by 2.45 Å along [0 1 -1] on average.", "forms": {"A": {"energy, eV": 0.0, "form": "The guest is on a site of Ni, 0.32 Å from its centre. Empty site: Ni (2.1 Å from the guest)."}, "B": {"energy, eV": 0.38, "form": "The guest is on a site of Ni, 0.03 Å from its centre. Empty site: Ni (3.5 Å from the guest)."}, "C": {"energy, eV": 0.4, "form": "The guest is on a site of Ni, 0.03 Å from its centre. Empty site: Ni (3.4 Å from the guest)."}}, "hops": [{"from": "A", "to": "B", "in which": "an atom of Ni moves 2.17 Å", "top, eV": 1.08}, {"from": "B", "to": "A", "in which": "an atom of Ni moves 2.17 Å", "top, eV": 1.08}, {"from": "A", "to": "C", "in which": "an atom of Ni moves 2.27 Å", "top, eV": 1.15}, {"from": "C", "to": "A", "in which": "an atom of Ni moves 2.27 Å", "top, eV": 1.15}, {"from": "A", "to": "A", "in which": "the guest moves 1.81 Å", "top, eV": 0.34}]}, "notes_on_the_results": {"doubts": ["A host atom's hop limits the path, and atoms can take wrong sites well under its top. Cycles with two host atoms on wrong sites weren't tried, so the barrier is an upper bound."]}, "run_times": ["r²SCAN relaxation of the perfect supercell, in our DFT code (108 atoms): 38 s on 16 vCPUs (AMD EPYC).", "r²SCAN single points at the full cutoff, on the fine mesh with a search for lower electronic states, and on the coarse mesh, in our DFT code, 7 runs (107 to 108 atoms): 42 to 80 s each on one H100.", "single points in PBEsol, RPBE, optB86b-vdW, in our DFT code, 4 runs (107 to 108 atoms): 16 to 28 s each on one H100.", "relaxations of a reference crystal or molecule in each functional, in our DFT code, 8 runs (1 to 8 atoms): 6 to 20 s each on 8 vCPUs (AMD EPYC).", "a search for forms and paths with the learned potential PET-MAD-S 1.6, which only proposes structures (107 atoms): 324 s on 8 vCPUs (AMD EPYC).", "a stretch of the search for the lowest path, which is many r²SCAN relaxations and elastic bands, in our DFT code (107 atoms): 123 s on one H100.", "a search for single sites' forms with the learned potential PET-MAD-S 1.6, which only proposes structures, 2 runs (107 to 108 atoms): 93 to 270 s each on 4 vCPUs (AMD EPYC, Intel Xeon).", "r²SCAN relaxations of one site, in our DFT code, 2 runs (107 to 108 atoms): 102 to 141 s each on 8 vCPUs (AMD EPYC, AMD EPYC 9755)."]}